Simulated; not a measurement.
{"formula": "BiScCl6", "space_group": "C2", "property": "relaxed structure and formation energy", "method": {"name": "r²SCAN+rVV10", "program": "dft", "known_error": "On layered crystals in our tests, it missed measured formation enthalpies by 0.08 eV per atom and volumes by 1.9% on average. Its competing phases and elements may have used any of our builds. Put on one zero, their energies agreed within 0.13 meV per atom in nine of ten, but about one magnetic run in fifty ended in another state."}, "notes": ["A learned potential took the relaxation's first steps, and DFT finished it. No distortion of lower symmetry was looked for, except any that an order of spins or orbitals brings, so the crystal may be unstable against one.", "The values with spin–orbit coupling rest on a further run, with no atom moved. All the others leave it out. In our tests on four compounds of Pb, formation energies lay 0.12 eV per atom below measured enthalpies on average without the coupling, and 0.03 below with it.", "The hull is built from a list of measured and predicted phases of these elements, in the same method. Most of those were relaxed by a learned potential and then loosely by DFT, which in a few left the potential's cell as it was.", "In our tests the cohesive energies of 22 transition metals missed by 0.4 eV per atom on average, and a compound carries its elements' errors in proportion.", "Without spin–orbit coupling, which lowers free atoms of Tl, Pb, Bi and Po, the cohesive energy is too high.", "A label such as Cl1 counts that element's sites, in the structure's order.", "Through its 6 Cl, Bi shares edges with 3 Sc. Through its 6 Cl, Sc shares edges with 3 Bi.", "Our list of phases has no other structure of this formula, so none was compared.", "Without spin–orbit coupling, the gap in r²SCAN+rVV10 of a compound of Pb, Bi or Po can be far wider than the real one, as it is in PbTe and Bi₂Te₃.", "With spin–orbit coupling a gap in r²SCAN+rVV10 is usually too narrow, so it needn't be nearer the real one than the gap without."], "structure": {"cell": {"a": 6.673, "b": 11.583, "c": 6.275, "beta": 110.69}, "sites": [["Bi", "2a", 0, 0, 0], ["Sc", "2a", 0, 0.3319, 0], ["Cl", "4c", 0.2272, 0.3344, 0.759], ["Cl", "4c", 0.227, 0.1787, 0.2508], ["Cl", "4c", 0.2382, 0.4834, 0.2468]], "relaxed_in": "r²SCAN+rVV10", "before_relaxation": {"source": "a calculated one from the Open Quantum Materials Database", "space_group": "C2", "cell": {"a": 6.74, "b": 11.687, "c": 6.44, "beta": 110.54}, "sites": [["Bi", "2a", 0, 0, 0], ["Sc", "2a", 0, 0.3324, 0], ["Cl", "4c", 0.2257, 0.3358, 0.7626], ["Cl", "4c", 0.2267, 0.1791, 0.2422], ["Cl", "4c", 0.2374, 0.4832, 0.2405]]}}, "values": {"formation_energy_eV_per_atom": -1.855, "energy_above_hull_meV_per_atom": 15, "cohesive_energy_eV_per_atom": 3.68, "band_gap_eV": 3.98, "gap_is_direct": false, "least_direct_gap_eV": 4.02, "density_g_per_cm3": 3.42, "volume_Å3_per_atom": 28.36, "magnetic_order": "none", "formation_energy_with_spin_orbit_eV_per_atom": -1.8, "band_gap_with_spin_orbit_eV": 3.22, "least_direct_gap_with_spin_orbit_eV": 3.28, "dimensions_of_bonding": 2, "is_polar": true, "nearest_neighbours_Å": {"Sc–Cl": 2.49, "Bi–Cl": 2.71}, "neighbours": {"Bi": "6 Cl (2 at 2.71 and 4 at 2.72 Å) [BiCl₆ octahedron, angles 80 to 95°]", "Sc": "6 Cl (2 at 2.49 and 4 at 2.50 Å) [ScCl₆ octahedron]", "Cl1": "1 Sc at 2.49 Å and 1 Bi at 2.71 Å (Sc–Cl–Bi 96°)", "Cl2": "1 Sc at 2.50 Å and 1 Bi at 2.72 Å (Sc–Cl–Bi 95°)", "Cl3": "1 Sc at 2.50 Å and 1 Bi at 2.72 Å (Sc–Cl–Bi 95°)"}, "shortest_distances_of_other_pairs_Å": {"Bi–Sc": 3.84}, "lowest_mixture_of_other_formulas": [{"formula": "BiCl3", "space_group": "Cmc2_1", "share_of_atoms": 0.5, "formation_energy_eV_per_atom": -1.23, "structure_is_from": "our own calculations"}, {"formula": "ScCl3", "space_group": "R-3", "share_of_atoms": 0.5, "formation_energy_eV_per_atom": -2.51, "structure_is_from": "the Materials Project"}], "energy_above_that_mixture_meV_per_atom": 15}, "notes_on_the_results": {"notes": ["The strongest bonds, judged by their lengths, form layers, and the shortest contact between those is Cl–Cl at 3.58 Å.", "The formation energy is relative to rhombohedral Bi, hcp Sc (ferromagnetic in r²SCAN+rVV10, unlike the real metal; the moments lower that metal by about 40 meV per Sc atom) and Cl₂ molecules.", "The relaxed crystal is itself among the listed phases, one from OQMD.", "No moments survive from a start with parallel spins.", "The band gap is indirect, from a point near k = (0.2, 0.36, 0.19) to a point near k = (0.45, 0.05, −0.42). The least direct gap lies at a point near k = (0.2, 0.36, 0.23). Here k is in the reciprocal axes of the conventional cell."]}, "run_times": {"relaxation_and_ground_state": ["The learned potential PET-MAD, first guess at the structure, which DFT may not use (8 atoms): 11 s on 4 vCPUs (Intel Xeon).", "r²SCAN+rVV10 single point, 2 runs (8 atoms): 6 s (30 k-points) and 15 s (36 k-points, spin-polarised) on 4 vCPUs (AMD EPYC).", "r²SCAN+rVV10 relaxation (8 atoms, 36 k-points, 7 steps): 19 s on 4 vCPUs (AMD EPYC).", "r²SCAN+rVV10 relaxation (8 atoms, 180 k-points, 2 steps): 9 s on 16 vCPUs (AMD EPYC).", "r²SCAN+rVV10 single point with band energies (8 atoms, 36 k-points, bands at 99 k-points): 8 s on 16 vCPUs (AMD EPYC).", "r²SCAN+rVV10 single point with band energies, 2 runs (8 atoms, 36 k-points): 16 s (bands at 51 k-points) and 17 s (bands at 46 k-points) on 4 vCPUs (AMD EPYC).", "r²SCAN+rVV10+SOC single point with band energies, 2 runs (8 atoms, 30 k-points): 5 s (bands at 15 k-points) and 14 s (with a search for the band edges over many further k-points) on 16 vCPUs.", "Together these used 15 vCPU-minutes."]}}